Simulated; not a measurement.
{"formula": "Mg2NiGe2", "space_group": "C2/m", "property": "electric field gradients and quadrupole couplings", "method": {"name": "r²SCAN", "program": "our DFT code", "known_error": "In our tests on 74 crystals, 83 quadrupole couplings of various elements lay typically 10% from the measured ones, and within 25% four times in five, though small ones can be far off."}, "notes": ["The gradients are for atoms at rest. Vzz is the tensor's principal value of largest size. A coupling is the size of eQVzz/h, for the isotope's tabulated quadrupole moment Q (Stone, IAEA, INDC(NDS)-0833, 2021). A site's number counts its element's sites in the structure's order.", "The gradient at Ni is less sure than the known error says. In our repeats of gradients over 0.3 × 10²¹ V/m² that passed our other checks, our DFT code's and VASP's sizes differed by over a quarter at 17 of 48 sites of Ni and 12 of 44 of Ir, against 4% of all others."], "caution": "Some of these results are doubtful; see the notes after them.", "values": {"sites": {"Mg1": {"Vzz_1e21_V_per_m2": 0.55, "asymmetry": 0.99, "isotope": "25Mg", "quadrupole_coupling_size_MHz": 2.63, "highest_NQR_line_MHz": 0.697}, "Mg2": {"Vzz_1e21_V_per_m2": 0.53, "asymmetry": 0.03, "Vzz_axis": "along b", "isotope": "25Mg", "quadrupole_coupling_size_MHz": 2.56, "highest_NQR_line_MHz": 0.769}, "Ni": {"Vzz_1e21_V_per_m2": 2.33, "asymmetry": 0.42, "isotope": "61Ni", "quadrupole_coupling_size_MHz": 9.14, "highest_NQR_line_MHz": 4.7}, "Ge1": {"Vzz_1e21_V_per_m2": -7.62, "asymmetry": 0.61, "isotope": "73Ge", "quadrupole_coupling_size_MHz": 36.1, "highest_NQR_line_MHz": 5.83}, "Ge2": {"Vzz_1e21_V_per_m2": -6.53, "asymmetry": 0.82, "isotope": "73Ge", "quadrupole_coupling_size_MHz": 30.9, "highest_NQR_line_MHz": 4.87}}}, "structure": {"cell": {"a": 9.639, "b": 4.082, "c": 9.583, "beta": 117.08}, "sites": [["Mg", "4i", 0.0035, 0, 0.3296], ["Mg", "4i", 0.1874, 0, 0.1096], ["Ni", "4i", 0.2779, 0, 0.6485], ["Ge", "4i", 0.35, 0, 0.4362], ["Ge", "4i", 0.4788, 0, 0.1211]], "relaxed_in": "r²SCAN", "starting_structure": "a guess, made by putting other elements into a known structure and scaling its cell"}, "ground_state": {"method": "r²SCAN", "program": "our DFT code", "energy_above_hull_meV_per_atom": 37, "magnetic_order": "none"}, "notes_on_the_results": {"notes": ["At Ni, Ge1 and Ge2, a coarser mesh of k-points may change the gradient by up to a quarter, or by 0.04 × 10²¹ V/m² where it is small.", "Where the asymmetry is near 1, Vzz's sign and axis say little.", "The remaining notes are on the crystal's structure and ground state.", "The crystal's relaxation began in space group P-1 with 10 atoms in the primitive cell, and ended within 0.03 Å of the higher symmetry of space group C2/m."]}, "run_times": {"this_property": ["Our DFT code, r²SCAN single point with electric field gradients, 2 runs (10 atoms): 29 s (1,248 k-points) and 56 s (2,448 k-points) on 16 vCPUs (AMD EPYC)."]}}